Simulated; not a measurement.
{"formula": "Y3Si4", "space_group": "Cmcm", "property": "electron–phonon coupling and superconductivity", "method": {"name": "An attempt at harmonic phonons and their coupling to the electrons by linear response in r²SCAN, without spin–orbit coupling", "program": "dft", "known_error": "In our tests, several metals that have been made had an imaginary phonon in PBEsol, and of the 48 that didn't, three had one in r²SCAN."}, "values": {"electron_phonon_coupling_lambda": null, "superconducting_temperature_K": null}, "structure": {"cell": {"a": 3.995, "b": 10.528, "c": 13.698}, "sites": [["Y", "4c", 0, 0.024, 0.25], ["Y", "8f", 0, 0.3184, 0.0983], ["Si", "4a", 0, 0, 0], ["Si", "4c", 0, 0.7443, 0.25], ["Si", "8f", 0, 0.3938, 0.6068]], "relaxed_in": "r²SCAN", "starting_structure": "a calculated one, made by putting other elements into a structure from the Materials Project or the Crystallography Open Database and relaxing it with the learned potential PET-OMat"}, "ground_state": {"method": "r²SCAN", "program": "dft", "energy_above_hull_meV_per_atom": 43, "magnetic_order": "none"}, "notes_on_the_results": {"notes": ["No value is given. In r²SCAN it has an imaginary harmonic phonon, of 7.8i meV at q = (0.33, 1, 0) in the reciprocal axes of the cell that is given. The crystal may distort, or be held by its atoms' own motion, or the functional may be wrong. In that phonon, Si has 99% of the atoms' mean square displacement. That displacement is 56% along c and 44% along b. Of the mean square motion between Si and its nearest neighbours (Si), 44% is along the bonds and the rest across them."]}, "run_times": {"this_property": ["r²SCAN single point (14 atoms, 40 k-points): 7 s on 4 vCPUs (AMD EPYC).", "r²SCAN single point (14 atoms, 300 k-points): 6 s on 16 vCPUs (AMD EPYC).", "r²SCAN relaxation (14 atoms, 180 k-points, 4 steps): 14 s on 16 vCPUs (Intel Xeon).", "r²SCAN DFPT electron–phonon coupling with its ground state, Boltzmann resistivity and Eliashberg equations, stopped early after an imaginary phonon (14 atoms, 243 k-points, 9-point q-mesh): 4.6 min on 60 vCPUs (AMD EPYC).", "Together these used 4.7 vCPU-hours."]}}